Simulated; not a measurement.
{"formula": "Sr2TaN3", "space_group": "Cmc2_1", "property": "Seebeck coefficient against doping and temperature", "of": {"carriers": "holes"}, "method": {"name": "Boltzmann equation at a constant relaxation time, on HSE06's bands with spin–orbit coupling, as our own script fitted them to its levels and r²SCAN's", "program": "The DFT code and BoltzTraP2 26.3.1", "known_error": "In our only tests with gaps over 1 eV in r²SCAN, on three oxides and TiCoSb, whose gaps reach 2.2 eV, it fell short of all 14 measured coefficients, typically by a third."}, "notes": ["BoltzTraP2 interpolated the bands from 117 k-points that symmetry leaves distinct, and misses further points near the edges by about 1 meV.", "Each mass is that of one parabolic band with as many holes and the same conductivity or Seebeck coefficient.", "The values without an axis are for grains of all orientations side by side.", "While one sign of carrier conducts, the coefficient depends on how the relaxation time changes with energy, and not on its length. The second set of values has scattering in proportion to the density of states, which in doped crystals missed measurements by more, nearly always falling short, and sometimes had the wrong sign.", "Doping only moves the Fermi level in the static crystal's bands, which is crude at 10²¹ per cm³. Phonon drag and polarons are left out, and whether the crystal can be so doped or so heated isn't calculated.", "The remaining notes are on the crystal's structure and ground state.", "The gap in r²SCAN is typically 20 to 30% too narrow, by our tests."], "caution": "Some of these results are doubtful; see the notes after them.", "structure": {"cell": {"a": 11.783, "b": 6.869, "c": 5.579}, "sites": [["Sr", "8b", 0.1612, 0.1703, 0], ["Ta", "4a", 0, 0.345, 0.4732], ["N", "4a", 0, 0.3933, 0.1271], ["N", "8b", 0.1366, 0.198, 0.5318]], "relaxed_in": "r²SCAN", "starting_structure": "a guess, made by putting other elements into another crystal's structure, and relaxing or resizing it with learned potentials"}, "values": {"net_doping_per_cm3": [1e+18, 1e+19, 1e+20, 1e+21], "seebeck_coefficient_microvolt_per_K": {"300 K": [692, 494, 300, 137], "600 K": [785, 587, 389, 198], "900 K": [825, 626, 428, 232]}, "seebeck_coefficient_with_scattering_by_density_of_states_microvolt_per_K": {"300 K": [615, 418, 224, 67], "600 K": [718, 520, 323, 141], "900 K": [788, 590, 393, 206]}, "seebeck_coefficient_by_axis_microvolt_per_K": {"a": {"300 K": [668, 470, 274, 93], "600 K": [740, 542, 344, 150], "900 K": [781, 583, 385, 188]}, "b": {"300 K": [687, 489, 298, 152], "600 K": [802, 604, 407, 218], "900 K": [839, 641, 443, 246]}, "c": {"300 K": [711, 513, 320, 157], "600 K": [801, 603, 405, 211], "900 K": [836, 638, 439, 242]}}, "conductivity_over_relaxation_time_1e18_per_ohm_m_s": {"300 K": [0.0069, 0.069, 0.68, 6.2], "600 K": [0.0054, 0.054, 0.53, 4.9], "900 K": [0.0042, 0.042, 0.41, 3.9]}, "conductivity_over_relaxation_time_by_axis_1e18_per_ohm_m_s": {"a": {"300 K": [0.0075, 0.075, 0.73, 5.7], "600 K": [0.0044, 0.044, 0.43, 3.5], "900 K": [0.0027, 0.027, 0.27, 2.3]}, "b": {"300 K": [0.0034, 0.034, 0.33, 3.0], "600 K": [0.0029, 0.029, 0.29, 2.7], "900 K": [0.0024, 0.024, 0.24, 2.3]}, "c": {"300 K": [0.0097, 0.097, 0.98, 10], "600 K": [0.0089, 0.089, 0.89, 8.6], "900 K": [0.0074, 0.074, 0.73, 7.0]}}, "fermi_level_below_the_valence_band_top_eV": {"300 K": [-0.14, -0.08, -0.02, 0.07], "600 K": [-0.35, -0.23, -0.11, 0.02], "900 K": [-0.58, -0.4, -0.22, -0.03]}, "conductivity_mass_in_electron_masses": {"300 K": [4.1, 4.1, 4.1, 4.5], "600 K": [5.2, 5.2, 5.3, 5.7], "900 K": [6.8, 6.8, 6.8, 7.2]}, "seebeck_mass_in_electron_masses": {"300 K": [4.6, 4.6, 4.7, 5.3], "600 K": [4.8, 4.8, 4.8, 4.7], "900 K": [4.3, 4.3, 4.3, 4.2]}, "highest_power_factor_over_relaxation_time_1e10_W_per_m_K2_s": {"300 K": 12, "600 K": 19, "900 K": 21}, "doping_at_that_power_factor_per_cm3": {"300 K": 1e+21, "600 K": 1e+21, "900 K": 1e+21}, "seebeck_coefficient_at_that_power_factor_microvolt_per_K": {"300 K": 137, "600 K": 198, "900 K": 232}, "gap_of_these_bands_eV": 3.28}, "ground_state": {"method": "r²SCAN", "program": "dft", "energy_above_hull_meV_per_atom": 0, "magnetic_order": "none"}, "notes_on_the_results": {"notes": ["The bands are r²SCAN's, corrected by a fit to HSE06's own levels at 38 k-points. Near the edges the fit misses a point that is left out of it by about 6 meV, on average.", "The bands have a gap of 3.28 eV, against a gap of 2.66 eV in r²SCAN with spin–orbit coupling.", "Within 0.3 eV of their top, the valence bands have maxima at the zone-boundary point k = (1, 0, 0) (one valley), at a point near k = (0, 0.47, 0) (2 valleys, in one spin–orbit branch, 0.10 eV lower), at a point near k = (0.45, 0.28, 0) (4 valleys, in one spin–orbit branch, 0.26 eV lower) and at the zone-boundary point k = (0.5, 0.5, 0) (2 valleys, in one spin–orbit branch, 0.28 eV lower). Here k is in the reciprocal axes of the conventional cell. Valleys with a barrier of under 15 meV between them count as one. Where the coupling parts the spins, a valley that is named for a point may lie beside it.", "The highest power factor is sought among the dopings of 10¹⁷ to 10²¹ per cm³ that give the coefficient the carriers' own sign, and leave the Fermi level within 0.5 eV of the gap. At 300, 600 and 900 K it is still rising at one of those limits."]}, "run_times": {"this_property": ["r²SCAN+SOC single point with band energies, 6 runs (12 atoms, 48 k-points): from 7 s (bands at 9 k-points) to 36 s (bands at 89 k-points) on 16 vCPUs, summing to 1.7 min.", "Gaussian-process model of a hybrid's correction to the bands, 3 runs: 1 to 2 s each on 4 vCPUs (Intel Xeon), summing to 4 s.", "HSE06+SOC single point with band energies, 2 runs (12 atoms, 3×3×3 k-mesh, light settings): 98 s (bands at 12 k-points) and 2.1 min (bands at 18 k-points) on 16 vCPUs (AMD EPYC).", "BoltzTraP2, band interpolation and Boltzmann transport (12 atoms, 24 bands, 117 irreducible k-points): 6 s on 4 vCPUs (Intel Xeon).", "BoltzTraP2, band interpolation and search for valleys (12 atoms, 24 bands, 117 irreducible k-points): 2 s on 4 vCPUs (Intel Xeon).", "Together these used 89 vCPU-minutes."]}}